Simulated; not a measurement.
{"formula": "CsTlPbS2", "space_group": "C2/m", "property": "orbital make-up of the electronic states", "method": {"name": "r²SCAN+rVV10, with Löwdin's projections of the states", "program": "our DFT code", "known_error": "In our tests on 61 crystals, our DFT code and VASP agreed within 0.05 eV on a centre and 1 point on a share nine times in ten, but another choice of orbitals often changes a share by 10 to 60% of itself, and typically moves a centre by 0.1 eV, or by 0.3 for an early metal's d and 0.7 for a metal's p."}, "notes": ["Our DFT code projects the states on free atoms' orbitals, made orthogonal by Löwdin's method, and our own script averages over energy, so counts and shares are approximate.", "A shell's centre is the mean energy of the middle 80% of its filled states, over all its element's atoms, and its marks are the means around their 10% and 90% points. Its count includes its share of the bonds, so a formally empty shell has one too.", "Energies are from the valence-band top, and states are counted down to −17 eV. A shell may have gaps between its marks, so its centre is a mean and needn't be a level. Weight in a distant band can pull a mark far out, and the centre too.", "The shares of the highest filled and the lowest empty state are means over any states that are degenerate with them. Those within 0.3 eV can differ, since a flatter band nearby can outweigh that state.", "The rest of the states lies in shells that aren't named, such as most elements' outer s, or in no orbital, as between the atoms. At the lowest empty state it is so large that the named shells are a poor description. Most metals' empty p shells aren't projected on, so their neighbours' counts and shares take in part of that weight.", "The empty d shell of Cs isn't projected on, so the other atoms' shares take in part of that weight.", "These states are calculated without spin–orbit coupling, which would split Cs 5p, Pb 6p and Tl 6p.", "The remaining notes are on the crystal's structure and ground state.", "Without spin–orbit coupling, the gap in r²SCAN+rVV10 of a compound of Pb, Bi or Po can be far wider than the real one, as it is in PbTe and Bi₂Te₃.", "With spin–orbit coupling a gap in r²SCAN+rVV10 is usually too narrow, so it needn't be nearer the real one than the gap without."], "structure": {"cell": {"a": 17.081, "b": 5.138, "c": 9.149, "beta": 122.24}, "sites": [["Cs", "4i", 0.1276, 0, 0.4598], ["Tl", "4i", 0.2422, 0, 0.1817], ["Pb", "4i", 0.445, 0, 0.1353], ["S", "4i", 0.1235, 0, 0.8357], ["S", "4i", 0.3674, 0, 0.7983]], "relaxed_in": "r²SCAN+rVV10", "starting_structure": "a calculated one from the Alexandria database"}, "values": {"filled_shells": {"Cs 5p": {"electrons_per_atom": 5.9, "centre_eV": -8.82, "lower_mark_eV": -9.0, "upper_mark_eV": -8.4}, "Tl 6s": {"electrons_per_atom": 1.8, "centre_eV": -4.81, "lower_mark_eV": -6.3, "upper_mark_eV": -1.1}, "Tl 6p": {"electrons_per_atom": 1.1, "centre_eV": null, "lower_mark_eV": null, "upper_mark_eV": -0.9}, "Pb 6s": {"electrons_per_atom": 1.9, "centre_eV": -7.31, "lower_mark_eV": -10.7, "upper_mark_eV": -1.7}, "Pb 6p": {"electrons_per_atom": 1.7, "centre_eV": null, "lower_mark_eV": null, "upper_mark_eV": -1.5}, "S 3p": {"electrons_per_atom": 4.8, "centre_eV": -2.02, "lower_mark_eV": -4.7, "upper_mark_eV": -0.8}}, "shares_within_0.3_eV_of_the_valence_band_top_percent": {"S 3p": 74, "Pb 6s": 13, "Pb 6p": 4, "Tl 6s": 3, "Tl 6p": 2, "the rest": 3}, "shares_within_0.3_eV_of_the_conduction_band_bottom_percent": {"Pb 6p": 40, "Tl 6p": 20, "S 3p": 4, "Pb 6s": 3, "Tl 6s": 2, "the rest": 30}, "shares_of_the_highest_filled_state_percent": {"S 3p": 73, "Pb 6s": 13, "Tl 6s": 5, "Pb 6p": 4, "Tl 6p": 3, "the rest": 2}, "shares_of_the_lowest_empty_state_percent": {"Pb 6p": 28, "Tl 6p": 15, "Tl 6s": 6, "Pb 6s": 4, "S 3p": 1, "the rest": 46}}, "ground_state": {"method": "r²SCAN+rVV10", "program": "our DFT code", "energy_above_hull_meV_per_atom": 65, "magnetic_order": "none"}, "notes_on_the_results": {"notes": ["Part of Tl 6p lies far down, among the s bands, which pull its lower mark down to −12.3 eV, and can pull its centre too, which comes out at −3.77 eV, so neither is given as a value.", "Part of Pb 6p lies far down, among the s bands, which pull its lower mark down to −11.8 eV, and can pull its centre too, which comes out at −3.78 eV, so neither is given as a value.", "The highest energy at which Cs 5p holds most of the states is −8.66 eV, and the next band begins 0.45 eV above that."]}, "run_times": {"this_property": ["Our DFT code, r²SCAN+rVV10 single point with density of states (10 atoms, 6×6×6 k-mesh, 13×13×13 k-mesh for the density of states): 60 s on 16 vCPUs (AMD EPYC)."]}}